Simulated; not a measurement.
{"material": "amorphous Ta₃₉Zr₃₈Hf₂₃ oxide", "nominal_atomic_percent": {"Hf": 7.2, "O": 68.7, "Ta": 12.21, "Zr": 11.89}, "how_its_cells_were_made": "The learned potential PET-MAD-S 1.6 cooled 6 melts of about 98 atoms (starting temperature 4000 to 4500 K) at 89 to 98 K/ps, with its pressure corrected to DFT's, to 45% of their starting temperature, and then to 300 K in a few ps. VASP, in r²SCAN+rVV10 without spin, then relaxed each glass's atoms and volume at 0 K. Springs kept the hot anions from pairing. So fast a quench leaves more disorder than a real glass has, and the composition may really crystallise or unmix.", "cell": "Number 4 of 6. One cell's values scatter about the glass's.", "atoms_in_the_cell": {"Hf": 7, "O": 66, "Ta": 12, "Zr": 11}, "structure": {"method": "A learned potential's quench, last relaxed in r²SCAN+rVV10 by our DFT code.", "cubic_cell_side_angstrom": 10.685, "positions_angstrom": {"Hf": [[2.19, 8.14, 8.06], [4.76, 8.42, 1.21], [2.45, 3.09, 5.64], [4.52, 0.22, 7.25], [6.82, 5.3, 3.51], [7.54, 10.2, 1.0], [8.56, 9.9, 4.82]], "O": [[5.11, 4.11, 3.24], [4.23, 9.51, 5.62], [1.52, 5.21, 2.09], [5.96, 1.68, 7.62], [10.54, 0.21, 7.11], [5.37, 0.96, 5.31], [7.97, 8.06, 0.51], [2.43, 4.92, 4.78], [3.23, 7.58, 9.65], [0.99, 0.74, 9.58], [9.35, 5.37, 7.48], [8.51, 8.75, 6.52], [6.86, 1.44, 1.32], [8.58, 5.9, 2.48], [6.09, 6.65, 2.19], [4.49, 5.19, 8.64], [2.7, 2.88, 3.42], [2.33, 0.02, 3.89], [4.66, 3.69, 6.14], [6.71, 4.15, 7.5], [10.4, 4.67, 3.91], [9.73, 1.87, 3.05], [7.64, 3.62, 4.41], [5.65, 6.9, 10.38], [6.02, 9.65, 2.26], [5.92, 9.56, 10.53], [6.44, 6.97, 7.58], [10.46, 3.4, 8.79], [0.58, 4.08, 6.2], [2.56, 3.54, 7.7], [9.25, 0.87, 0.58], [0.43, 8.41, 8.93], [0.77, 1.92, 5.1], [3.51, 6.79, 1.43], [10.57, 10.13, 4.36], [4.03, 8.69, 3.3], [8.58, 9.79, 9.52], [3.84, 1.45, 8.93], [4.5, 6.41, 4.54], [10.11, 6.4, 0.37], [6.69, 9.25, 4.65], [1.85, 8.98, 6.16], [9.95, 3.64, 1.11], [8.57, 9.91, 2.74], [3.31, 9.76, 0.69], [8.72, 2.74, 6.66], [5.92, 3.05, 10.23], [4.74, 1.09, 2.85], [3.67, 7.17, 6.78], [1.67, 7.21, 4.27], [7.04, 6.07, 5.43], [3.02, 9.92, 8.53], [5.88, 9.63, 7.77], [1.42, 0.82, 1.36], [3.59, 1.79, 0.73], [1.19, 6.31, 7.14], [4.0, 4.43, 0.9], [8.36, 2.09, 9.21], [7.04, 4.12, 1.63], [8.08, 1.05, 5.08], [9.72, 6.82, 5.35], [2.76, 1.08, 6.32], [10.47, 9.21, 0.88], [8.54, 7.34, 8.77], [1.95, 5.26, 9.7], [8.08, 4.62, 9.98]], "Ta": [[8.49, 3.86, 8.23], [10.36, 5.2, 1.91], [8.3, 6.93, 6.78], [1.14, 0.09, 5.73], [1.07, 4.57, 8.16], [3.31, 7.93, 4.97], [0.64, 5.86, 5.25], [2.74, 0.44, 10.2], [5.24, 10.16, 4.01], [9.81, 8.11, 10.25], [3.71, 5.89, 10.29], [2.82, 1.25, 2.59]], "Zr": [[9.81, 0.66, 9.0], [7.36, 6.11, 0.66], [5.17, 5.73, 6.56], [6.75, 8.48, 9.03], [3.41, 5.24, 2.89], [10.39, 0.16, 2.26], [6.66, 2.46, 5.85], [9.6, 2.85, 4.72], [8.19, 2.75, 0.49], [4.92, 3.14, 8.57], [5.29, 2.83, 1.52]]}}, "density": {"method": "The volume that VASP's r²SCAN+rVV10 gave after the learned potential's quench.", "known_error": "It was 4% from the measured density (root mean square) in 45 oxide glasses and dense films.", "g_per_cm3": 7.46}, "thermal_conductivity": {"method": "Calculated by the harmonic theory of Allen and Feldman, in r²SCAN+rVV10 without spin, by our plane-wave PAW DFT code. That relaxed the cell's atoms again at its volume, to 0.003 eV/Å, and found its force constants by perturbation theory, at 500 eV and Γ. They were interpolated to 4×4×4 wavevectors, with the long-ranged forces of the Born charges. A mode's diffusivity sums its couplings to the others by the heat flux, and we gave that sum's delta function a Gaussian's standard deviation of 1.2 meV, which is four spacings of the lower half of the modes. The modes have Bose–Einstein statistics, and the structure is frozen at every temperature. Anharmonicity, the long free paths of sound waves, any electrons' heat and a film's interfaces are left out.", "known_error": "It usually reads low, and it failed its check on films. For about 55 bulk oxide glasses at room temperature, it gave a median 0.8 of the measured value, and 0.65 to 1.1 for eight in ten. About a quarter of those were measured as diffusivities, which we multiplied by our own heat capacities. For 19 oxide and nitride films the median was 0.8 too, but that range was 0.5 to 1.6, and it predicted the changes between one laboratory's films no better than assuming none. In–Zn and In–Ga–Zn oxides read 0.45 to 0.75, and no oxide of Hf or Zr could be checked. Other temperatures are nearly unchecked, and the cold values can be much lower still, as Si₃N₄'s was at 100 K.", "cautions": ["Some of these results are doubtful; see the notes after them."], "at_300_k_w_per_m_k": 0.883, "along_x_y_and_z_at_300_k_w_per_m_k": [0.881, 0.864, 0.906], "by_temperature_w_per_m_k": {"100 K": 0.447, "150 K": 0.608, "200 K": 0.729, "250 K": 0.818, "300 K": 0.883, "400 K": 0.967, "500 K": 1.01, "600 K": 1.04}, "notes_on_the_results": {"cautions": ["In this cell, some interpolated modes away from Γ are imaginary, and are left out."]}}, "dielectric_response": {"method": "Perturbation theory in r²SCAN+rVV10 by our DFT code, on a shifted 2×2×2 mesh, with the ions' part from the harmonic modes at Γ. One soft mode can dominate that part in a cell.", "known_error": "These weren't themselves checked against measurements. In 356 oxide cells both constants were a median 2% above those of a method in VASP, whose static constant erred by about 25% against measured oxides. That one was 1.6 to 1.8 times too high for five of nine films with much La or Zr, and only 0.4 to 0.6 of the four highest measured constants, those of Nb₂O₅, SrTa₂O₆, LaLuO₃ and a bismuth borate.", "electronic_dielectric_constant": 4.59, "static_dielectric_constant": 22.7, "mean_born_charges_e": {"Hf": 5.39, "O": -2.56, "Ta": 6.02, "Zr": 5.38}}, "run_times": ["r²SCAN+rVV10 relaxation, perturbation theory with a field and Allen–Feldman sums in our DFT code (96 atoms): 552 s on 16 vCPUs (AMD EPYC)."]}